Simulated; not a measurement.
{"formula": "Mg2SiO4", "space_group": "P-3m1", "property": "lattice thermal conductivity", "of": {"temperature_K": 300}, "method": {"name": "the phonons' Boltzmann equation with three-phonon, four-phonon and isotope scattering, and wave-like tunnelling between branches, on forces from r²SCAN", "program": "The DFT code, phono3py 4.13 and FourPhonon 1.3, with our own scripts for the force constants", "known_error": "In our test of r²SCAN near 300 K on 44 crystals that are bonded in three dimensions, it lay typically 13% above single crystals' measured values and 50% above polycrystals', and one in ten was off by a factor of 2."}, "notes": ["The crystal is taken as perfectly ordered, and any mixing of its elements on one kind of site, as in a solid solution, would usually lower the conductivity, and greatly if their masses differ widely.", "The conductivity is a mean over directions, for the perfect lattice as it is at 0 K, whether or not that survives to this temperature.", "The force constants were fitted to the forces in 86 randomly displaced supercells, with Born charges found by perturbation theory with r²SCAN.", "The strongest bonds set the cubic forces' share, which says little of a loosely held atom.", "The carriers' medians are weighted by the heat that each mode carries, and that of the free path needn't be the product of the other two. These medians follow whichever modes still carry the heat, so more scattering can raise them.", "The carriers' speed along a direction is only its part that way, and the figures that name no direction are of the mean.", "Branches are counted from the lowest at each wavevector.", "The phonons' mesh has 441 wavevectors, and a listed mode's share of the heat is that of all its equivalent wavevectors together. The modes nearest Γ also stand for the longer waves that the mesh misses, so their shares, and those of the lowest frequencies, depend on the mesh.", "Tunnelling between branches is in the conductivity, and is left out of the shares of the heat and of the medians.", "The grains' walls are taken to scatter every phonon. The values by axis within one grain have the bulk crystal's tunnelling.", "An element's sites are numbered in the order in which the structure lists them.", "Wavevectors q are in the reciprocal axes of the conventional cell.", "The remaining notes are on the crystal's structure and ground state.", "A real form can lie above another if it is made at high pressure or temperature. DFT can also misrank two forms, as r²SCAN puts rutile above anatase, and hcp Co above bcc.", "The gap in r²SCAN is typically 20 to 30% too narrow, by our tests."], "structure": {"cell": {"a": 5.939, "c": 4.777}, "sites": [["Mg", "1a", 0, 0, 0], ["Mg", "3f", 0.5, 0, 0.5], ["Si", "2d", "1/3", "2/3", 0.073], ["O", "2d", "1/3", "2/3", 0.735], ["O", "6i", 0.1884, 0.8116, 0.2232]], "relaxed_in": "r²SCAN", "starting_structure": "a calculated one from the Materials Project"}, "values": {"conductivity_W_per_m_K": 9.2, "conductivity_by_axis_W_per_m_K": {"a": 6.4, "b": 6.4, "c": 15}, "isotopically_pure_conductivity_W_per_m_K": 9.5, "conductivity_in_100_nm_grains_W_per_m_K": 7.1, "conductivity_by_axis_within_one_100_nm_grain_W_per_m_K": {"a": 5.2, "b": 5.2, "c": 11}, "frequency_below_which_heat_is_carried_in_100_nm_grains_cm-1": {"50%": 150, "90%": 341}, "percent_of_heat_by_the_lowest_three_branches_in_100_nm_grains": 61, "lattice_thermal_diffusivity_mm2_per_s": 3.5, "isochoric_heat_capacity_MJ_per_m3_K": 2.66, "heat_carriers": {"median_free_path_nm": 18, "median_speed_km_per_s": 4.6, "median_lifetime_ps": 3.8, "percent_of_heat_capacity_that_carries_half_the_heat": 1.7}, "heat_carriers_along_the_best_direction": {"median_speed_km_per_s": 4.0, "median_lifetime_ps": 3.9, "percent_of_heat_capacity_that_carries_half_the_heat": 0.93}, "heat_carriers_along_the_worst_direction": {"median_speed_km_per_s": 2.5, "median_lifetime_ps": 3.5, "percent_of_heat_capacity_that_carries_half_the_heat": 1.2}, "frequency_below_which_heat_is_carried_cm-1": {"50%": 128, "90%": 303}, "percent_of_heat_by_frequency_cm-1": {"0 to 50": 7, "50 to 100": 27, "100 to 150": 25, "150 to 200": 18, "200 to 250": 7, "250 to 300": 6, "300 to 350": 3, "350 to 400": 2, "400 to 450": 2, "over 450": 4}, "percent_of_heat_by_branch": {"1": 16, "2": 27, "3": 25, "4": 7, "5": 4, "6": 2, "7 to 42": 19}, "modes_that_carry_the_most_heat": [{"branch": 3, "at": "q = (0, 0, 1/9)", "equivalent_wavevectors": 2, "frequency_cm-1": 82, "speed_km_per_s": 10, "lifetime_ps": 28, "percent_of_heat": 7.3}, {"branch": 3, "at": "q = (1/7, 0, 1/9)", "equivalent_wavevectors": 6, "frequency_cm-1": 108, "speed_km_per_s": 8.9, "lifetime_ps": 8.1, "percent_of_heat": 4.3}, {"branch": 3, "at": "q = (1/7, 0, 0)", "equivalent_wavevectors": 6, "frequency_cm-1": 70, "speed_km_per_s": 7.5, "lifetime_ps": 7.5, "percent_of_heat": 3.4}, {"branch": 3, "at": "q = (0, 1/7, 1/9)", "equivalent_wavevectors": 6, "frequency_cm-1": 103, "speed_km_per_s": 8.9, "lifetime_ps": 5.4, "percent_of_heat": 2.8}, {"branch": 2, "at": "q = (1/7, 0, 0)", "equivalent_wavevectors": 6, "frequency_cm-1": 47, "speed_km_per_s": 5.1, "lifetime_ps": 12, "percent_of_heat": 2.7}, {"branch": 1, "at": "q = (0, 1/7, 1/9)", "equivalent_wavevectors": 6, "frequency_cm-1": 59, "speed_km_per_s": 5.0, "lifetime_ps": 14, "percent_of_heat": 2.4}, {"branch": 2, "at": "q = (1/7, 0, 1/9)", "equivalent_wavevectors": 6, "frequency_cm-1": 65, "speed_km_per_s": 5.3, "lifetime_ps": 13, "percent_of_heat": 2.4}, {"branch": 2, "at": "q = (0, 1/7, 1/9)", "equivalent_wavevectors": 6, "frequency_cm-1": 64, "speed_km_per_s": 5.2, "lifetime_ps": 9.8, "percent_of_heat": 1.8}], "heat_capacity_weighted_anharmonic_linewidth_percent_of_frequency": 1.3, "cubic_forces_at_classical_thermal_displacements_percent_of_harmonic": 13, "four_phonon_percent_of_heat_carrying_phonons_scattering": 7, "tunnelling_percent_of_conductivity": 5}, "measured": ["Measured on Mg2SiO4 (forsterite, Pnma): thermal conductivity 5.12 W/(m K).", "Measured on Mg2SiO4 (forsterite, Pnma): thermal conductivity 3.35 W/(m K) (298 K, substrate ceramic).", "Measured on Mg2SiO4 (forsterite, Pnma): thermal conductivity 5.15 W/(m K) (295 K).", "Measured on Mg2SiO4 (forsterite, Pnma): thermal conductivity 3.3 W/(m K) (ceramic).", "Measured on Mg2SiO4 (forsterite, Pnma): thermal conductivity 5.06 W/(m K)."], "ground_state": {"method": "r²SCAN", "program": "dft", "energy_above_hull_meV_per_atom": 66, "magnetic_order": "none"}, "notes_on_the_results": {"notes": ["The conductivity would be 8% higher without four-phonon scattering, and 1% higher in the relaxation-time approximation.", "Our own correction for the longest sound waves, which phono3py's mesh samples poorly, gives 12% of the conductivity.", "Tunnelling isn't calculated again for the mean values without four-phonon scattering, with one isotope of each element and in grains, but is held at 0.43 W/(m K).", "By the fitted force constants, the lowest optical mode at Γ is 154 cm⁻¹, moving the atoms mostly perpendicular to c, with 86% of its kinetic energy on Mg (86% on Mg2) and 14% on O (14% on O2); and the lowest mode of the waves that double the cell, at M, is 96 cm⁻¹, moving the atoms mostly perpendicular to c, with 48% of its kinetic energy on O (35% on O2 and 13% on O1), 32% on Mg (32% on Mg2) and 20% on Si.", "A separate calculation of its harmonic spectrum, by frozen waves, found no imaginary mode at its own wavevectors.", "The remaining notes are on the crystal's structure and ground state.", "The crystal lies 66 meV per atom above another structure of this formula, a measured one (COD 9014297) in space group Pnma."]}, "run_times": {"this_property": ["Drawing of randomly displaced supercells: 1 s on 4 vCPUs (AMD EPYC).", "r²SCAN single point, 56 runs: from 9 s (42 atoms, 6 k-points) to 24 s (56 atoms, 2×2×2 k-mesh) on 4 vCPUs (AMD EPYC), summing to 16 min.", "r²SCAN single point, 34 runs: from 8 s (70 atoms, 6 k-points) to 15 s (70 atoms, 2×2×2 k-mesh) on 16 vCPUs (AMD EPYC), summing to 5.9 min.", "r²SCAN DFPT permittivity and Born charges with their ground state (14 atoms, 80 k-points, further k-points of its own for the field's response): 7 s on 16 vCPUs (AMD EPYC).", "phono3py and FourPhonon, phonon Boltzmann transport with three-phonon scattering and randomly sampled four-phonon processes, after a fit of force constants to given forces (14 atoms, 441 three-phonon q-points): 2.1 min on 16 vCPUs (AMD EPYC).", "Together these used 3.2 vCPU-hours."]}}